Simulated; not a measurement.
{"formula": "Y5HgSe4", "space_group": "I4/m", "property": "plasma frequency and Fermi velocity", "method": {"name": "r²SCAN+rVV10", "program": "The DFT code and BoltzTraP2 26.3.1", "known_error": "In our tests on 28 metals, its plasma frequencies missed the measured ones by 13% in the median and were mostly too high, most of all in the magnets Fe and FeSn, at 1.7 and 2.6 times the measured."}, "notes": ["BoltzTraP2 interpolated the bands from 125 irreducible k-points. The sums over the Fermi surface are at 300 K, without spin–orbit coupling. The plasma frequency is Drude's, unscreened. All electrons are taken to have one mean free path λ, which isn't calculated. Correlations that make electrons heavier are left out."], "structure": {"cell": {"a": 9.199, "c": 5.816}, "sites": [["Y", "2a", 0, 0, 0], ["Y", "8h", 0.2005, 0.3997, 0], ["Hg", "2b", 0, 0, 0.5], ["Se", "8h", 0.0985, 0.6973, 0]], "relaxed_in": "r²SCAN+rVV10", "starting_structure": "a calculated one from the Alexandria database"}, "values": {"plasma_frequency_eV": 2.63, "rms_fermi_velocity_1e5_m_per_s": 4.51, "resistivity_times_mean_free_path_1e-16_ohm_m2": 34.0, "lowest_plasma_frequency_eV": 2.51, "highest_plasma_frequency_eV": 2.86, "resistivity_times_mean_free_path_along_best_axis_1e-16_ohm_m2": 27.9, "resistivity_times_mean_free_path_along_worst_axis_1e-16_ohm_m2": 38.1}, "ground_state": {"method": "r²SCAN+rVV10", "program": "dft", "energy_above_hull_meV_per_atom": 0, "magnetic_order": "none"}, "notes_on_the_results": {"notes": ["The plasma frequency is 2.51 eV in the ab plane and 2.86 along c, with a root mean square of 2.63. On their own k-mesh, these sums have 0.32 states per eV and atom at the Fermi level.", "The resistivity times λ is 38.1 × 10⁻¹⁶ Ω m² in the ab plane and 27.9 along c, with a harmonic mean of 34.0."]}, "run_times": {"this_property": ["r²SCAN+rVV10 single point with band energies, 3 runs (10 atoms, 180 k-points): from 13 s (bands at 50 k-points) to 27 s (bands at 320 k-points) on 16 vCPUs (Intel Xeon), summing to 53 s.", "BoltzTraP2, band interpolation and Boltzmann transport, 2 runs (10 atoms, 6 bands): 2 s (50 irreducible k-points) and 2 s (125 irreducible k-points) on 4 vCPUs (AMD EPYC).", "Together these used 14 vCPU-minutes."]}}